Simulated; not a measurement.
{"material": "amorphous SiO₂/largely crystalline HfO₂ with an oxide layer of 50% Sr and 50% Zr", "family": "dipole layers between amorphous silica and largely crystalline hafnia", "design": {"dopant": "Zr", "codopant": "Sr", "share": 50}, "added_cations_1e14_per_cm2": {"Sr": 3.63, "Zr": 3.63}, "method": "Learned potentials made this structure. NEP89 quenched the two films, and PET-MAD relaxed them, and then, with every mass set to 25 u, melted the middle of the stack at 5000 K, held it at 3200 K for 4.5 ps, cooled it to 1400 K in 9 ps and then to 100 K, and relaxed it. r²SCAN at 500 eV (PAW, Γ point, dipole correction) then relaxed it for up to 12 steps, towards 0.12 eV/Å. Atoms tagged 0 stayed where the potentials put them, and those tagged 2 moved as one body. The undoped stacks' and crystalline oxides' values were calculated beforehand in the DFT code, with the same PAW files. A threshold shift is the vacuum step of a blank, which is the same stack with a layer of HfO₂, less this stack's.", "check_against_measurements": "This method missed its check: for six elements, differences between mean shifts were 0.32 V off, where 0.25 was allowed and predicting no change gives 0.44. That supports a large change's direction, and not its size. The other quantities are unchecked. Measured with Sr alone, in other stacks: the most negative of five caps of unknown dose (Kirsch et al., Applied Physics Letters, 2008), whose shifts were 0.25 to 0.6 V in size (Sivasubramani et al., VLSI Symposium 2007). No measured shift was compared for Zr.", "limits": "There is no silicon channel, gate metal or fixed charge, and the layer was put at the interface by hand. The potentials have no explicit long-range electrostatics. PET-MAD's energies favour large dipoles more than r²SCAN's do, so it probably exaggerates differences between layers. The slab's free faces can set its gap. The melt's height is fixed by an assumed volume for each oxide, which the added thickness mostly repeats.", "note": "This is one small glass. Its step scatters from glass to glass by 0.6 to 1.2 V, depending on the layer, so only the mean of many is a prediction. A state's shares are as the DFT code divides it among the atoms, and another division would give other shares.", "zero_of_the_shifts": "The blank only adds HfO₂ to HfO₂, which should shift nothing, yet its vacuum step lies 0.26 ± 0.05 V from that of the stack with no layer, for an unknown cause. So the zero of these shifts is unsure by about that much, and those from the blank were mostly more negative than the measured ones.", "threshold_shift_of_all_cells_V": {"mean": -0.602, "standard_error": 0.078, "cells": 128, "mean_from_the_stack_with_no_layer": -0.338}, "r2SCAN": {"vacuum_step_hafnia_less_silica_eV": -1.448, "slab_gap_eV": 3.671, "highest_filled_state_shares": {"Si": 0.03, "O": 0.95, "Hf": 0.0, "Sr": 0.02, "Zr": 0.0}, "lowest_empty_state_shares": {"Si": 0.0, "O": 0.4, "Hf": 0.6, "Sr": 0.0, "Zr": 0.0}, "threshold_shift_V": 0.03, "largest_force_left_eV_per_angstrom": 0.11, "dopants": {"Sr": {"effective_coordination_number": 5.75, "oxygen_bond_angstrom": 2.559, "share_of_its_oxygens_on_Si": 0.5, "share_of_its_oxygens_on_Hf": 0.5}, "Zr": {"effective_coordination_number": 4.98, "oxygen_bond_angstrom": 2.051, "share_of_its_oxygens_on_Si": 0.28, "share_of_its_oxygens_on_Hf": 0.61}}, "Si_O_Si_bridges": 43, "oxygens_on_one_Si": 10, "O_O_bonds": 0}, "structure_from_the_learned_potentials": {"cell_angstrom": [10.5, 10.5, 29.0], "elements": "Si O O Si Si Si Si O O Si Si O Si O O O O O O Si O O Si O O O O Si O Si O Si O O O O O O Si O O O Si O Si O Si Si O Si O Si Si O O Si O O O O O O O Si O Si O O O O O O O O O Hf Hf Hf O O O Hf O Hf O Hf O Hf Hf Hf O O O Hf O O Hf Hf O O Hf Hf O O O Hf O O Hf O O Hf O O O O O Hf Hf O O Hf O O Hf O O Hf Hf O O O O O O O O O O O Hf O O O O Sr Sr O Zr O Zr O O O Zr O Zr O Sr Sr O O O O", "tags": "00011000001101010111011001100101111101110100111110001101111001001010101012121222221222212211211211212121112211121121212211221222211121121121112211111111111111111111", "positions_angstrom": [[0.76, 0.581, 5.845], [4.452, 4.374, 8.011], [8.65, 3.185, 6.734], [4.845, 3.677, 12.879], [10.139, 6.574, 12.162], [4.683, 7.5, 6.544], [5.706, 1.906, 5.937], [0.191, 9.733, 6.551], [2.17, 0.05, 5.192], [8.631, 1.666, 6.145], [6.325, 7.618, 10.422], [4.703, 7.807, 10.247], [9.533, 9.768, 7.694], [0.967, 10.46, 13.953], [4.379, 6.017, 5.931], [8.815, 5.538, 12.076], [1.183, 1.844, 6.77], [1.872, 1.626, 11.708], [8.3, 0.142, 14.287], [6.756, 3.134, 15.209], [5.341, 3.475, 5.672], [5.852, 0.16, 9.553], [7.183, 5.617, 12.596], [3.704, 10.429, 7.447], [3.813, 7.754, 7.9], [5.299, 10.085, 12.189], [10.24, 7.518, 10.833], [9.352, 4.511, 7.337], [2.787, 3.875, 6.034], [1.951, 5.095, 13.386], [4.206, 8.718, 5.554], [8.315, 1.299, 13.169], [10.312, 9.66, 9.116], [10.177, 7.386, 13.545], [7.822, 2.666, 14.02], [7.454, 0.968, 11.792], [7.197, 1.58, 5.394], [7.175, 8.969, 10.74], [3.229, 4.371, 9.116], [6.446, 6.732, 11.725], [8.646, 0.603, 7.387], [3.309, 3.66, 10.564], [1.56, 3.396, 6.981], [2.054, 3.38, 8.526], [3.356, 7.467, 9.408], [3.565, 4.721, 13.037], [0.567, 8.821, 10.283], [3.311, 2.077, 11.008], [2.072, 8.362, 9.835], [7.62, 7.162, 7.693], [9.89, 1.242, 5.151], [4.726, 0.668, 8.477], [6.418, 10.368, 11.088], [4.422, 2.254, 12.198], [8.622, 8.436, 7.69], [0.76, 0.607, 12.508], [7.027, 6.873, 9.171], [3.67, 1.271, 9.651], [3.06, 3.793, 15.823], [9.582, 4.357, 8.934], [0.354, 4.46, 6.702], [9.859, 1.55, 12.542], [4.675, 0.869, 5.217], [4.265, 4.461, 6.386], [7.11, 5.97, 14.119], [3.661, 10.243, 5.822], [2.883, 5.905, 9.477], [8.454, 5.859, 7.108], [0.982, 5.562, 12.079], [5.608, 1.663, 7.554], [6.206, 4.297, 12.229], [6.298, 7.531, 6.806], [4.968, 3.166, 18.074], [6.62, 1.542, 23.846], [7.741, 1.421, 19.926], [5.182, 1.541, 22.321], [6.444, 1.552, 18.356], [10.437, 5.037, 22.316], [6.294, 10.29, 22.034], [9.065, 5.036, 23.785], [3.768, 6.797, 21.841], [10.432, 1.541, 22.318], [7.66, 3.195, 18.21], [5.179, 8.543, 22.326], [3.766, 10.294, 21.838], [7.767, 10.29, 23.418], [9.026, 3.281, 21.833], [3.756, 6.603, 19.562], [7.77, 6.789, 23.419], [7.77, 3.286, 23.416], [2.954, 8.636, 13.472], [2.536, 1.718, 19.801], [3.808, 8.546, 23.798], [0.808, 5.294, 18.483], [7.739, 5.053, 19.865], [9.02, 6.791, 21.834], [0.98, 1.34, 18.565], [8.796, 10.167, 19.728], [1.368, 8.542, 23.846], [10.206, 5.122, 20.166], [2.517, 6.791, 23.423], [8.962, 3.248, 19.736], [6.303, 3.29, 22.025], [10.152, 1.737, 16.136], [10.127, 8.554, 20.174], [3.838, 3.263, 19.762], [1.053, 3.289, 22.025], [6.626, 5.037, 23.846], [9.115, 0.087, 16.136], [4.757, 0.341, 17.944], [2.063, 8.401, 16.306], [2.519, 3.289, 23.42], [5.091, 1.54, 20.187], [4.505, 8.52, 19.919], [1.046, 6.791, 22.032], [4.798, 6.32, 17.887], [1.044, 10.292, 22.032], [8.682, 6.924, 19.66], [2.515, 10.292, 23.422], [9.06, 8.541, 23.789], [7.558, 8.605, 19.704], [3.744, 10.43, 19.657], [3.81, 1.542, 23.795], [3.775, 3.288, 21.837], [1.289, 8.404, 14.49], [6.295, 6.792, 22.035], [1.373, 5.038, 23.846], [10.431, 8.542, 22.318], [5.186, 5.038, 22.322], [10.045, 6.915, 18.11], [6.926, 4.446, 16.142], [2.578, 4.718, 19.291], [9.016, 10.292, 21.832], [5.02, 4.999, 20.173], [10.219, 1.459, 20.222], [6.62, 8.54, 23.849], [6.321, 1.888, 16.18], [2.19, 1.806, 17.026], [1.368, 1.544, 23.847], [0.147, 3.246, 18.474], [0.843, 8.546, 17.835], [0.384, 4.943, 16.523], [3.814, 5.04, 23.791], [9.06, 1.536, 23.791], [5.282, 3.352, 14.441], [5.976, 8.589, 17.616], [8.859, 6.384, 15.723], [7.506, 6.628, 17.852], [4.075, 2.124, 16.23], [1.143, 3.758, 13.858], [1.072, 3.238, 15.815], [10.141, 10.314, 18.112], [7.669, 0.021, 17.63], [2.026, 9.939, 18.808], [6.481, 4.966, 18.224], [0.629, 9.872, 11.49], [4.54, 9.612, 13.992], [3.912, 0.761, 14.881], [4.462, 6.119, 15.268], [10.384, 3.589, 10.853], [1.986, 7.073, 18.774], [10.043, 8.813, 16.008], [5.388, 8.418, 15.262], [2.037, 6.324, 14.404]]}, "structure_after_r2SCAN": {"cell_angstrom": [10.5, 10.5, 29.0], "elements": "Si O O Si Si Si Si O O Si Si O Si O O O O O O Si O O Si O O O O Si O Si O Si O O O O O O Si O O O Si O Si O Si Si O Si O Si Si O O Si O O O O O O O Si O Si O O O O O O O O O Hf Hf Hf O O O Hf O Hf O Hf O Hf Hf Hf O O O Hf O O Hf Hf O O Hf Hf O O O Hf O O Hf O O Hf O O O O O Hf Hf O O Hf O O Hf O O Hf Hf O O O O O O O O O O O Hf O O O O Sr Sr O Zr O Zr O O O Zr O Zr O Sr Sr O O O O", "tags": "00011000001101010111011001100101111101110100111110001101111001001010101012121222221222212211211211212121112211121121212211221222211121121121112211111111111111111111", "positions_angstrom": [[0.76, 0.581, 5.845], [4.452, 4.374, 8.011], [8.65, 3.185, 6.734], [5.177, 3.646, 12.697], [10.369, 6.445, 11.924], [4.683, 7.5, 6.544], [5.706, 1.906, 5.937], [0.191, 9.733, 6.551], [2.17, 0.05, 5.192], [8.631, 1.666, 6.145], [6.421, 7.564, 10.385], [4.792, 7.727, 10.26], [9.533, 9.768, 7.694], [1.02, 10.319, 13.942], [4.379, 6.017, 5.931], [9.041, 5.444, 11.85], [1.183, 1.844, 6.77], [2.148, 1.428, 11.781], [8.587, 0.0, 14.016], [7.175, 3.014, 14.929], [5.341, 3.475, 5.672], [5.898, 0.111, 9.458], [7.451, 5.565, 12.431], [3.704, 10.429, 7.447], [3.813, 7.754, 7.9], [5.558, 10.031, 12.056], [10.392, 7.417, 10.622], [9.352, 4.511, 7.337], [2.787, 3.875, 6.034], [2.257, 4.981, 13.105], [4.206, 8.718, 5.554], [8.569, 1.166, 12.914], [10.356, 9.679, 9.1], [10.442, 7.24, 13.309], [8.131, 2.573, 13.668], [7.71, 0.881, 11.537], [7.197, 1.58, 5.394], [7.323, 8.91, 10.515], [3.242, 4.349, 9.128], [6.662, 6.78, 11.739], [8.646, 0.603, 7.387], [3.288, 3.592, 10.56], [1.56, 3.396, 6.981], [2.054, 3.38, 8.526], [3.436, 7.437, 9.416], [3.903, 4.685, 12.845], [0.665, 8.784, 10.19], [3.466, 2.023, 11.014], [2.184, 8.385, 9.777], [7.62, 7.162, 7.693], [9.89, 1.242, 5.151], [4.726, 0.668, 8.477], [6.614, 10.314, 10.907], [4.726, 2.237, 12.018], [8.622, 8.436, 7.69], [0.96, 0.466, 12.466], [7.035, 6.754, 9.137], [3.706, 1.257, 9.622], [3.466, 3.696, 15.72], [9.582, 4.357, 8.934], [0.354, 4.46, 6.702], [10.113, 1.439, 12.342], [4.675, 0.869, 5.217], [4.265, 4.461, 6.386], [7.448, 5.812, 13.971], [3.661, 10.243, 5.822], [2.94, 5.884, 9.514], [8.454, 5.859, 7.108], [1.208, 5.425, 11.848], [5.608, 1.663, 7.554], [6.487, 4.271, 11.978], [6.298, 7.531, 6.806], [5.561, 2.969, 17.741], [7.319, 1.312, 23.493], [8.399, 1.186, 19.545], [5.88, 1.311, 21.967], [7.068, 1.326, 17.974], [11.136, 4.806, 21.963], [6.993, 10.06, 21.68], [9.763, 4.805, 23.431], [4.467, 6.566, 21.488], [11.131, 1.31, 21.964], [8.269, 2.981, 17.888], [5.878, 8.312, 21.973], [4.465, 10.064, 21.485], [8.466, 10.059, 23.065], [9.725, 3.05, 21.48], [4.381, 6.382, 19.234], [8.469, 6.558, 23.066], [8.469, 3.055, 23.063], [3.114, 8.683, 13.14], [3.226, 1.495, 19.467], [4.507, 8.316, 23.445], [1.455, 5.081, 18.146], [8.405, 4.817, 19.546], [9.719, 6.56, 21.481], [1.663, 1.089, 18.296], [9.455, 9.962, 19.367], [2.067, 8.311, 23.492], [10.882, 4.869, 19.822], [3.216, 6.56, 23.07], [9.61, 3.02, 19.37], [7.002, 3.059, 21.672], [10.455, 1.7, 15.71], [10.818, 8.355, 19.792], [4.492, 3.057, 19.441], [1.752, 3.058, 21.672], [7.324, 4.806, 23.493], [9.715, -0.093, 15.695], [5.371, 0.109, 17.608], [2.577, 8.204, 15.986], [3.218, 3.058, 23.066], [5.769, 1.322, 19.835], [5.167, 8.287, 19.572], [1.745, 6.56, 21.679], [5.401, 6.107, 17.57], [1.743, 10.061, 21.679], [9.312, 6.698, 19.336], [3.214, 10.062, 23.069], [9.759, 8.31, 23.436], [8.228, 8.407, 19.376], [4.41, 10.192, 19.317], [4.509, 1.311, 23.442], [4.474, 3.057, 21.484], [1.582, 8.196, 14.264], [6.994, 6.561, 21.682], [2.072, 4.808, 23.492], [11.13, 8.311, 21.965], [5.885, 4.808, 21.968], [10.662, 6.675, 17.821], [7.5, 4.249, 15.898], [3.212, 4.508, 19.03], [9.715, 10.061, 21.478], [5.699, 4.781, 19.822], [10.873, 1.242, 19.89], [7.319, 8.31, 23.495], [6.764, 1.727, 15.836], [2.625, 1.505, 16.612], [2.066, 1.314, 23.494], [0.798, 3.004, 18.087], [1.408, 8.332, 17.562], [0.86, 4.783, 16.221], [4.512, 4.809, 23.437], [9.759, 1.305, 23.438], [5.66, 3.326, 14.249], [6.603, 8.378, 17.228], [9.346, 6.126, 15.441], [8.101, 6.424, 17.578], [4.529, 2.021, 15.955], [1.553, 3.612, 13.608], [1.472, 3.041, 15.57], [10.778, 10.162, 17.719], [8.275, -0.176, 17.208], [2.666, 9.698, 18.52], [7.085, 4.747, 17.934], [0.765, 9.727, 11.473], [4.762, 9.483, 13.79], [4.286, 0.735, 14.558], [4.691, 6.009, 15.124], [10.553, 3.426, 10.69], [2.634, 6.844, 18.396], [10.516, 8.527, 15.766], [5.612, 8.26, 15.02], [2.326, 6.218, 14.113]]}, "run_times": ["melt and quench of 2 cells with the learned potential PET-MAD, 64 runs (164 atoms): 3,184 to 4,962 s each on 4 vCPUs (AMD EPYC, Intel Xeon).", "r²SCAN relaxation, 128 runs (164 atoms): 120 to 1,260 s each on 16 vCPUs (AMD EPYC, Intel Xeon).", "HSE06 single point, 4 runs (164 atoms): 461 to 1,024 s each on 16 vCPUs (AMD EPYC, Intel Xeon)."]}